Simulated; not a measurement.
{"step": "N2H4* → 2 NH2*", "covered_by": "NH*, 10 in the cell, or 9.4 a nm²", "face": "Rh(211)", "about": "Part of a network of reactions for the thermal atomic layer deposition of Rh on itself. The slab was cut from the crystal at rev-vdW-DF2's lattice (a = 3.811 Å), and is 8.4 Å thick, with its lowest 50% of atoms held. It has (111) terraces three atoms wide, between (100) steps. In rev-vdW-DF2's tests of this slab with Cl, CO and an adatom, a finer k-mesh than the energies' moved an energy of adsorption by up to 0.02 eV (1.3%), a wider cell (where the site was the same) by 0.006 eV (0.4%), and more held layers by 0.03 eV (1.7%), where the percentages are of those energies' mean size. The clean slab has no moment in rev-vdW-DF2, but r²SCAN+rVV10 has a magnetic state that is 2 meV an atom lower, which isn't used.", "method": "Plane-wave PAW DFT in our DFT code. rev-vdW-DF2 made the structures and vibrations, from starts that learned potentials proposed, and r²SCAN+rVV10, optB88-vdW and RPBE are single points on those structures. optB88-vdW is close kin to rev-vdW-DF2, so their agreement shows little. RPBE has no dispersion, so it binds large fragments too weakly, to the slab and to each other. A star marks what is adsorbed. Energies are electronic, with no zero-point energy unless they say so. PET-MAD ran with D3 dispersion. The slab is Rh72, with its lowest 36 atoms held, in a cell of 1.07 nm² by 25 Å, with a dipole correction. Its k-mesh is 2×2 shifted for structures and 3×3 for energies, which are extrapolated from a Gaussian smearing of 0.2 eV. Each energy had a search for lower electronic states. rev-vdW-DF2's also tested for a magnet, and the other methods have spin only where it found one. In a bond or a structure the slab's atoms are marked (s) and the layer's (l), and z is from the slab's highest atom under the layer alone. Atoms count as bonded within 1.22 times the sum of their covalent radii plus 0.1 Å, and hollows of different stacking aren't told apart. Wavenumbers are with the slab held still, so by the reduced mass the stretch of a bond to one of its atoms is too low, by up to about half where that atom is much the lighter. The layer is held still too, so the stretch of a heavy atom's bond to one of its light atoms can be several times too low. The layer's copies are spectators, and whatever the equation names is added to them. Every structure has that same count, which stay whole on the slab but are arranged anew, and its energy is taken against the layer alone, as its own search arranged it, which needn't be the lowest way. What is added can squeeze the spectators into the rest of a small cell, which can cost more than on a wide face at this coverage. Only a metal atom that is added, bare or in a complex, may bond to spectators, and not if one of its ligands is their like. Any other bond to one counts as another species, and so as another step. Whether such a layer would form, or last at a process's temperature, isn't tested here. Each reactant and product is at its lowest found, in a cell of its own with the whole layer.", "the_layer_alone_in_rev-vdW-DF2": {"copies_by_their_bonds": {"N to 3 Rh": 6, "N to 4 Rh": 2, "N to 2 Rh": 2}}, "search": "The learned potential PET-MAD began 18 scans and 40 guesses with the bonds half made, tried tops in 64 further arrangements of the spectators, and refined the lowest. DFT tried 2 of its lowest paths, and a lower one may exist. Moves between sites, of the spectators too, are taken to be faster than the step.", "known_errors": ["Against 15 barriers of small molecules on Ru, Rh, Ir and NiAl, derived from measurements (three are those of functionals that match molecular beams, one of them RPBE), the mean absolute error was 0.41 eV (46% of the mean size) in rev-vdW-DF2, 0.50 (55%) in r²SCAN+rVV10, 0.35 (39%) in optB88-vdW and 0.16 (18%) in RPBE. On average rev-vdW-DF2 put the 7 from the gas 0.56 eV (77%) too low, the 5 splittings on the surface 0.29 eV (31%) too low and the 3 recombinations 0.28 eV (22%) too high. In rev-vdW-DF2, 29 differences between them of over 0.2 eV (0.87 on average) were 58% off, and 86% had the right sign. So rev-vdW-DF2 missed our pass mark (0.2 eV and 25%, with differences under 50% off and 85% right in sign). RPBE met it. Trends between faces are barely tested. No measured case had a halogen, a precursor or a large ligand, or was on Mo or a silicide.", "That check is of clean faces. Among spectators only two values were checked, water's binding among O on Ru and CO's barrier to burning among O on Rh (with 0.44 of a layer, against the measured 0.5), and the mean absolute error was 0.18 eV (20% of the mean size) in rev-vdW-DF2, 0.33 (37%) in r²SCAN+rVV10, 0.18 (21%) in optB88-vdW and 0.27 (30%) in RPBE. These are too few for a pass.", "A lower arrangement may exist. A fragment that is no step's reactant has seldom had such a start.", "Of 161 random states and tops on covered faces, a search twice as long from another seed found one lower by over 0.1 eV for 29 (18%), by 1.12 eV at most, and only a higher one for 25. It found one for 1 of the 2 that had none.", "In 14 random cases with no spin in the narrower cells, VASP's r²SCAN+rVV10 gave the saddles' heights over their two ends within 0.008 eV of this program's on average (1.0% of their mean size), and 0.04 eV at worst."], "outcome": "The top is a saddle that was converged on DFT's forces, with a negative curvature along its mode. DFT relaxations from its two sides gave the structures before and after it. Those could stop at 0.05 eV/Å, so either may be a shelf and no true minimum.", "top_above_the_reactants_eV": {"covered": {"rev-vdW-DF2": 0.86, "r²SCAN+rVV10": 0.96, "optB88-vdW": 0.89, "RPBE": 1.12, "range": "0.26 eV, 27% of their mean size (0.10 eV without RPBE)"}, "clean": {"rev-vdW-DF2": 0.36, "r²SCAN+rVV10": 0.46, "optB88-vdW": 0.32, "RPBE": 0.26}}, "top_above_the_free_molecule_eV": {"covered": {"rev-vdW-DF2": 0.14, "r²SCAN+rVV10": 0.04, "optB88-vdW": 0.12, "RPBE": 1.09, "range": "1.05 eV, 302% of their mean size (0.10 eV without RPBE)", "signs": "agree"}, "clean": {"rev-vdW-DF2": -1.43, "r²SCAN+rVV10": -1.52, "optB88-vdW": -1.44, "RPBE": -0.67}}, "top_above_the_products_eV": {"covered": {"rev-vdW-DF2": 2.26, "r²SCAN+rVV10": 2.61, "optB88-vdW": 2.25, "RPBE": 2.07, "range": "0.54 eV, 24% of their mean size (0.36 eV without RPBE)"}, "clean": {"rev-vdW-DF2": 2.46, "r²SCAN+rVV10": 2.69, "optB88-vdW": 2.44, "RPBE": 2.39}}, "reaction_energy_eV": {"covered": {"rev-vdW-DF2": -1.4, "r²SCAN+rVV10": -1.65, "optB88-vdW": -1.36, "RPBE": -0.94, "range": "0.71 eV, 53% of their mean size (0.29 eV without RPBE)", "signs": "agree"}, "clean": {"rev-vdW-DF2": -2.1, "r²SCAN+rVV10": -2.23, "optB88-vdW": -2.12, "RPBE": -2.12}}, "rise_of_the_top_from_the_clean_face_eV": {"rev-vdW-DF2": 1.56, "r²SCAN+rVV10": 1.56, "optB88-vdW": 1.56, "RPBE": 1.76, "range": "0.20 eV, 12% of their mean size (0.00 eV without RPBE)", "signs": "agree"}, "rates": {"about": "By transition-state theory, at kT/h over the highest in free energy of the top and the two sides, with no tunnelling, diffusion or count of equivalent paths. Where two fragments meet, a constant is per site, and is to be multiplied by both coverages. The adsorbate's atoms vibrate harmonically on a rigid slab, with imaginary modes and those under 50 cm⁻¹ raised to that, which understates the entropy of what is loosely bound. They leave out the layer's own vibrations and the entropy of its arrangements.", "°C": [200, 300, 400], "forward": {"rev-vdW-DF2_zero_point_change_to_the_top_eV": -0.12, "rev-vdW-DF2_prefactor_over_the_top_at_300_°C_per_s": "1.4e+12", "log10_rate_constant_per_s": {"rev-vdW-DF2": [4.2, 5.7, 6.7], "r²SCAN+rVV10": [3.1, 4.8, 5.9], "optB88-vdW": [3.8, 5.3, 6.4], "RPBE": [1.4, 3.3, 4.7], "range": [2.8, 2.4, 2.0], "range_without_RPBE": [1.1, 0.9, 0.8]}}, "backward": {"rev-vdW-DF2_zero_point_change_to_the_top_eV": -0.06, "rev-vdW-DF2_prefactor_over_the_top_at_300_°C_per_s": "1.8e+13", "log10_rate_constant_per_s": {"rev-vdW-DF2": [-10.3, -6.1, -3.2], "r²SCAN+rVV10": [-14.0, -9.2, -5.8], "optB88-vdW": [-10.1, -6.0, -3.1], "RPBE": [-8.2, -4.4, -1.7], "range": [5.8, 4.8, 4.1], "range_without_RPBE": [3.9, 3.2, 2.7]}}, "from_the_gas": {"about": "Of an ideal gas that is trapped at every collision, and then either leaves or takes this step, on 15 sites a nm². It assumes a free way to where the path begins, which may be a ready hole in the layer, so the real chance may be orders of magnitude lower.", "collisions_per_site_and_s_at_10_Pa": [14000.0, 13000.0, 12000.0], "log10_chance_per_collision_if_the_way_in_is_free": {"rev-vdW-DF2": [-5.2, -4.9, -4.6], "r²SCAN+rVV10": [-4.2, -4.0, -3.9], "optB88-vdW": [-5.0, -4.8, -4.5], "RPBE": [-15.3, -13.3, -11.8], "range": [11.1, 9.3, 7.9], "range_without_RPBE": [1.0, 0.9, 0.7]}}}, "in_rev-vdW-DF2": {"apart": {"N2H4*": "N to 1 Rh", "NH2*": "N to 2 Rh"}, "along_the_path": {"before": {"eV_against_the_top_on_the_structures_mesh": -0.31, "parting_N1–N4_Å": 1.48, "bonded": "N to 1 Rh (×2)"}, "top": {"eV_against_the_top_on_the_structures_mesh": 0.0, "parting_N1–N4_Å": 1.91, "bonded": "N to 1 Rh (×2)"}, "after": {"eV_against_the_top_on_the_structures_mesh": -0.71, "parting_N1–N4_Å": 2.8, "bonded": "N to 1 Rh (×2)"}}, "at_the_top": {"bonds_to_the_slab_Å": {"N1–Rh(s)": [2.02], "N4–Rh(s)": [2.02]}, "own_bonds_Å": {"N1–H2": 1.03, "N1–H3": 1.03, "N4–H5": 1.03, "N4–H6": 1.03}, "bader_charge_e": -0.12, "bader_charges_e": {"N1": -0.76, "H2": 0.36, "H3": 0.34, "N4": -0.76, "H5": 0.34, "H6": 0.36}, "work_function_eV": {"the_layer_alone": 3.76, "with_it": 3.0}, "wavenumbers_cm-1": "324i 105 139 207 403 407 526 555 741 788 820 842 1436 1463 3285 3293 3401 3405", "to_the_nearest_spectators_Å": ["H2–N(l) 3.03", "H6–N(l) 3.03", "N4–H(l) 3.06"], "structure_Å": "N1 0.00 0.00 1.81; H2 -0.45 -0.86 2.14; H3 0.62 0.37 2.54; N4 -1.48 1.21 1.81; H5 -1.24 1.89 2.54; H6 -2.23 0.60 2.14; Rh(s) 0.50 0.03 -0.15; Rh(s) -1.55 1.71 -0.15; N(l) -1.55 -2.67 -0.03; N(l) -3.78 -0.85 -0.03; H(l) 0.95 2.68 0.67"}}, "doubts": ["The barrier to getting through the layer from the gas has no estimate here, and may be what limits this step."], "run_times": ["a search for a fragment's layers with the learned potential PET-MAD (120 atoms): 2,578 s on 16 vCPUs (AMD EPYC).", "anneals by molecular dynamics, and relaxations with a learned potential, and not DFT (92 atoms): 80 s on one shared H100.", "relaxations with a learned potential, and not DFT (92 atoms): 1 s on one shared H100.", "rev-vdW-DF2 relaxation of a slab in our DFT code, 5 runs (92 atoms): 133 to 215 s each on 16 vCPUs (AMD EPYC).", "rev-vdW-DF2 single point on a slab in our DFT code, with a search for lower electronic states, 3 runs (92 to 98 atoms): 44 to 1,235 s each on 16 vCPUs (AMD EPYC, Intel Xeon).", "a search for a fragment's poses with the learned potential PET-MAD (78 atoms): 161 s on 16 vCPUs (AMD EPYC).", "a search for a step's saddles with the learned potential PET-MAD, 2 runs (78 to 98 atoms): 1,011 to 2,761 s each on 16 vCPUs (AMD EPYC, Intel Xeon).", "a search for a fragment's poses among spectators with the learned potential PET-MAD (98 atoms): 501 s on 16 vCPUs (AMD EPYC).", "rev-vdW-DF2 search for a saddle and its ends in our DFT code, with the learned potential PET-MAD choosing the steps (98 atoms): 948 s on 16 vCPUs (Intel Xeon).", "r²SCAN+rVV10 single point on a slab in our DFT code, with a search for lower electronic states, 2 runs (92 to 98 atoms): 275 to 297 s each on 16 vCPUs (AMD EPYC).", "optB88-vdW single point on a slab in our DFT code, with a search for lower electronic states, 2 runs (92 to 98 atoms): 85 to 213 s each on 16 vCPUs (AMD EPYC, Intel Xeon).", "RPBE single point on a slab in our DFT code, with a search for lower electronic states, 2 runs (92 to 98 atoms): 82 to 100 s each on 16 vCPUs (AMD EPYC, Intel Xeon).", "rev-vdW-DF2 force constants of an adsorbate by finite differences in our DFT code (98 atoms): 917 s on 16 vCPUs (Intel Xeon)."]}